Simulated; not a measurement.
{"reaction": "Fe(C5Me5)2 → Fe(C5Me5) + C5Me5", "what": "Loss of C5Me5 from bis(pentamethylcyclopentadienyl)iron as a radical, in the gas", "ligands": {"C5Me5": "pentamethylcyclopentadienyl"}, "about": "Each species is calculated as one uncharged molecule in vacuum, in its lowest form found, whatever its form in a real solid, liquid or vapour. Molecules are chosen to fill series, and some have never been made.", "series": ["Loss of C5Me5 from M(C5Me5)2 as a radical, in the gas", "Loss of X from FeX2 as a radical, in the gas"], "method": {"program": "The DFT code, in Gaussian basis sets, with all electrons and scalar relativity (X2C).", "structures": "Shapes, conformers and spins were searched with the learned potential OrbMol-v2. The lowest few of each spin were then relaxed in PBE0-D3(BJ), which also gave the harmonic vibrations. That used x2c-TZVPPall on C and H, and the energies' basis on other atoms.", "energies": "Single points on those structures, each with a search for lower electronic states, in x2c-TZVPPall (quadruple zeta from K on) with added diffuse functions, and with no counterpoise correction. Open shells are unrestricted, and so is a singlet where that lowers it. Each species has the spin that is lowest in ωB97M-V, which is the main method. ωB97M(2) is a double hybrid. Its second-order term can fail badly for a partly filled d shell, above all in the first row.", "thermal_terms": "An ideal gas at 1 bar, of rigid rotors with PBE0-D3(BJ)'s unscaled harmonic vibrations. The entropy of modes under about 100 cm⁻¹ is damped by Grimme's formula. Only one conformer counts, so entropies and free energies of floppy molecules are rough. All the methods share these terms, and the spin–orbit shift.", "charges_and_bond_orders": "Intrinsic charges and spin populations come from the DFT code's own form of intrinsic atomic orbitals, and bond orders are Wiberg–Mayer indices in similar orbitals.", "spin_orbit_coupling": "Only degenerate radicals' first-order lowering is counted, from their PBE0 orbitals, or for a free atom from the DFT code's built-in PBE atom."}, "check_against_measurements": "This reaction counts as unchecked, as the check had too few cases like it. On 30 measured transition metals' bond enthalpies (nearly all to F, Cl or methyl, and none of them to Zr or Hf), ωB97M-V is off by a mean of 18 kJ/mol (4.8%), and passes the marks that were set beforehand.", "check_of_the_search": "Of 139 random reactions that were searched again, with 2.5 times the effort and other random starts, 0 of 263 species and 2 of 32 saddles came out over 4 kJ/mol lower. The largest fall in a barrier was 41 kJ/mol (13%). The reaction enthalpies moved by a mean of 0.1 kJ/mol (0.04%). That leaves out 1 whose repeat hadn't ended.", "doubts": ["Some of these results are doubtful; see the notes after them."], "products_less_reactants": {"enthalpy_at_298_K_kJ_per_mol": {"ωB97M-V": 444.0, "PBE0-D3(BJ)": 393.5, "r²SCAN-D4": 457.0, "ωB97M(2)": 657.8}, "agreement": "The 4 values agree on its sign. They span 264 kJ/mol, or 60% of ωB97M-V's.", "its_parts_kJ_per_mol": {"ωB97M-V electronic energy": 464.0, "spin–orbit shift": -4.5, "PBE0-D3(BJ) zero-point energy": -24.9, "heating to 298 K": 9.3}, "PBE0-D3(BJ)_entropy_at_298_K_J_per_mol_K": 281, "ωB97M-V_Gibbs_energy_at_1_bar_kJ_per_mol": {"298 K": 360, "500 K": 306, "700 K": 253}, "D3(BJ)_dispersion's_part_of_PBE0's_value_kJ_per_mol": 48.2}, "the_broken_bond_in_PBE0-D3(BJ)": {"ligand": "C5Me5", "binds": "by 5 of its 5 possible donor atoms", "distances_Å": {"Fe–C": [2.04, 2.041, 2.041, 2.041, 2.041]}, "sum_of_those_bonds'_orders": 1.55, "ligand's_intrinsic_charge_e": -0.37, "ligand's_Bader_charge_e": -0.38, "electronic_energy_to_part_the_unrelaxed_fragments_kJ_per_mol": 502, "their_relaxation_afterwards_kJ_per_mol": {"the rest": -64, "the ligand": -25}}, "ceilings_on_the_rate": {"method": "A rough ceiling, as no path was searched: the equilibrium constant, times the rate at which the two products would rejoin if every collision of hard spheres 5 Å across did so, and at most kT/h. A barrier to rejoining, a change of spin or the need to line up makes the real rate lower, perhaps by powers of ten. It's the forward rate alone, in the high-pressure limit, so a small molecule at a reactor's pressure can be far slower, and a surface far faster. The rates aren't checked against measurements, and an error of 10 kJ/mol changes one 8-fold at 300 °C. The methods share their entropies, whose error can be tenfold too, and isn't in the spread.", "200 °C": {"log10_of_the_rate_per_s": {"ωB97M-V": -24.9, "PBE0-D3(BJ)": -19.4, "r²SCAN-D4": -26.4, "ωB97M(2)": -48.5}, "spread_across_methods_in_powers_of_ten": 29.2, "in_ωB97M-V": {"set_by": "the products' parting", "ΔH_kJ_per_mol": 445, "log10_of_the_prefactor_of_exp(−ΔH/RT)_per_s": 24.2}}, "300 °C": {"log10_of_the_rate_per_s": {"ωB97M-V": -16.5, "PBE0-D3(BJ)": -11.9, "r²SCAN-D4": -17.7, "ωB97M(2)": -36.0}, "spread_across_methods_in_powers_of_ten": 24.1, "in_ωB97M-V": {"set_by": "the products' parting", "ΔH_kJ_per_mol": 444, "log10_of_the_prefactor_of_exp(−ΔH/RT)_per_s": 24.0}}, "400 °C": {"log10_of_the_rate_per_s": {"ωB97M-V": -10.7, "PBE0-D3(BJ)": -6.7, "r²SCAN-D4": -11.7, "ωB97M(2)": -27.2}, "spread_across_methods_in_powers_of_ten": 20.5, "in_ωB97M-V": {"set_by": "the products' parting", "ΔH_kJ_per_mol": 444, "log10_of_the_prefactor_of_exp(−ΔH/RT)_per_s": 23.8}}}, "species": [{"species": "Fe(C5Me5)2", "name": "bis(pentamethylcyclopentadienyl)iron", "formula": "C20H30Fe", "spin": "singlet", "spins_tried": ["singlet", "triplet", "quintet"], "starts_relaxed": {"by the learned potential": 46, "by DFT, until clearly higher": 4}, "in_PBE0-D3(BJ)": {"bonds_to_the_centre": [{"ligand": "C5Me5", "count": 2, "binds": "by 5 of its 5 possible donor atoms", "distances_Å": {"Fe–C": [2.04, 2.041, 2.041, 2.041, 2.041]}, "sum_of_those_bonds'_orders": 1.55, "ligand's_intrinsic_charge_e": -0.37}], "angles_degrees": {"C5Me5–Fe–C5Me5": [180]}, "centre's_charge_e": {"intrinsic": 0.75, "Bader": 0.75}, "dipole_moment_D": 0.0, "highest_filled_level_eV": -5.28, "orbital_gap_eV": 5.02, "zero_point_energy_kJ_per_mol": 1175.3, "entropy_at_298_K_J_per_mol_K": 650, "strongest_harmonic_infrared_bands_[cm⁻¹,km/mol]": [[466, 53], [1050, 76], [3038, 470], [3103, 118], [3132, 170]], "atoms_Å": "Fe 0.000 0.000 0.000; C 2.690 -0.239 -1.696; C 1.921 0.373 -0.578; C 1.139 1.563 -0.653; C 0.949 2.411 -1.861; C 0.622 1.832 0.649; C -0.202 3.010 1.036; C 1.085 0.809 1.527; C 0.829 0.732 2.992; C 1.888 -0.093 0.769; C 2.616 -1.277 1.303; H 2.210 -0.060 -2.659; H 2.790 -1.318 -1.571; H 3.701 0.178 -1.753; H 0.990 1.819 -2.777; H -0.011 2.928 -1.842; H 1.730 3.175 -1.932; H -0.817 3.360 0.206; H -0.867 2.779 1.868; H 0.432 3.847 1.348; H 0.826 -0.300 3.345; H -0.132 1.176 3.256; H 1.601 1.267 3.555; H 2.727 -2.055 0.547; H 3.621 -1.002 1.638; H 2.097 -1.715 2.157; C -2.663 0.179 1.746; C -1.909 -0.400 0.601; C -1.901 0.100 -0.735; C -2.646 1.291 -1.228; C -1.105 -0.778 -1.529; C -0.875 -0.663 -2.995; C -0.622 -1.820 -0.684; C 0.202 -2.983 -1.114; C -1.118 -1.586 0.632; C -0.903 -2.462 1.817; H -2.762 1.262 1.656; H -3.674 -0.237 1.802; H -2.173 -0.031 2.697; H -2.138 1.761 -2.071; H -3.650 1.015 -1.565; H -2.760 2.044 -0.447; H 0.089 -1.084 -3.284; H -0.895 0.376 -3.325; H -1.646 -1.199 -3.558; H -0.432 -3.820 -1.424; H 0.842 -3.342 -0.307; H 0.843 -2.731 -1.959; H -1.685 -3.225 1.888; H -0.920 -1.892 2.746; H 0.054 -2.982 1.763"}}, {"species": "Fe(C5Me5)", "name": "(pentamethylcyclopentadienyl)iron", "formula": "C10H15Fe", "spin": "sextet", "⟨S²⟩_in_ωB97M-V": 8.76, "spins_tried": ["doublet", "quartet", "sextet"], "electronic_energies_of_other_low_spins_over_this_one_kJ_per_mol": {"quartet": {"ωB97M-V": 20.5, "PBE0-D3(BJ)": 50.2, "r²SCAN-D4": 43.1, "ωB97M(2)": 19.4}}, "starts_relaxed": {"by the learned potential": 58, "by DFT, until clearly higher": 3}, "in_PBE0-D3(BJ)": {"bonds_to_the_centre": [{"ligand": "C5Me5", "count": 1, "binds": "by 5 of its 5 possible donor atoms", "distances_Å": {"Fe–C": [2.242, 2.247, 2.281, 2.289, 2.311]}, "sum_of_those_bonds'_orders": 0.82, "ligand's_intrinsic_charge_e": -0.67}], "centre's_charge_e": {"intrinsic": 0.67, "Bader": 0.49}, "centre's_intrinsic_spin_population": 4.62, "dipole_moment_D": 1.55, "highest_filled_level_eV": -4.62, "orbital_gap_eV": 2.97, "zero_point_energy_kJ_per_mol": 579.9, "entropy_at_298_K_J_per_mol_K": 491, "strongest_harmonic_infrared_bands_[cm⁻¹,km/mol]": [[353, 53], [1471, 37], [3037, 205], [3101, 50], [3130, 70]], "atoms_Å": "Fe 0.000 0.000 0.000; C -2.914 0.406 1.686; C -1.434 0.580 1.718; C -0.494 -0.372 2.196; C -0.815 -1.708 2.775; C 0.807 0.198 2.083; C 2.080 -0.423 2.551; C 0.666 1.505 1.530; C 1.766 2.489 1.317; C -0.721 1.737 1.306; C -1.322 2.997 0.783; H -3.196 -0.639 1.554; H -3.370 0.750 2.620; H -3.371 0.976 0.876; H -0.009 -2.425 2.609; H -0.971 -1.641 3.856; H -1.723 -2.128 2.342; H 2.279 -0.172 3.598; H 2.050 -1.511 2.479; H 2.936 -0.079 1.968; H 1.929 3.098 2.211; H 2.711 1.995 1.085; H 1.543 3.172 0.496; H -1.549 3.692 1.598; H -0.648 3.512 0.097; H -2.254 2.809 0.249"}}, {"species": "C5Me5", "name": "pentamethylcyclopentadienyl radical", "formula": "C10H15", "smiles": "C[C]1C(C)=C(C)C(C)=C1C", "spin": "doublet", "⟨S²⟩_in_ωB97M-V": 0.767}], "notes_on_the_results": {"doubts": ["Without the double hybrid the functionals' values of the reaction energy still span 64 kJ/mol, and no CCSD(T) decides between them.", "The reaction energy by ωB97M(2) lies 201 kJ/mol outside the range of ωB97M-V, PBE0-D3(BJ) and r²SCAN-D4. Either side may be wrong, as where one determinant describes a species badly."]}, "run_times": ["search over shapes, conformers and spins, with the learned potential OrbMol-v2, 3 runs (25 to 51 atoms): 55 to 780 s each on 4 vCPUs (AMD EPYC, Intel Xeon).", "PBE0-D3(BJ) relaxations and vibrations, in the DFT code (51 atoms): 1,464 s on 32 vCPUs (Intel Xeon).", "single points in four functionals, with PBE0's charges and bond orders, in the DFT code (51 atoms): 1,352 s on 32 vCPUs (Intel Xeon).", "PBE0-D3(BJ) relaxations and vibrations, in the DFT code (26 atoms): 1,505 s on 16 vCPUs (AMD EPYC).", "single points in four functionals, with PBE0's charges and bond orders, in the DFT code, 2 runs (26 atoms): 647 to 818 s each on 16 vCPUs (AMD EPYC).", "PBE0-D3(BJ) relaxations and vibrations, in the DFT code (25 atoms): 180 s on 8 vCPUs (AMD EPYC).", "single points in four functionals, with PBE0's charges and bond orders, in the DFT code (25 atoms): 133 s on 8 vCPUs (AMD EPYC).", "PBE0-D3(BJ) single points of the two unrelaxed fragments, in the DFT code (26 atoms): 67 s on 16 vCPUs (AMD EPYC)."]}